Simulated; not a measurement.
{"material": "amorphous Si₅₉Al₄₁ oxynitride with 47% N", "family": "silicate glasses and oxynitrides", "design": {"base": "Si", "second": "Al", "second_percent": 41, "third": null, "third_percent": 0, "fourth": null, "fourth_percent": 0, "nitrogen": 47}, "nominal_atomic_percent": {"Al": 16.71, "N": 27.84, "O": 31.4, "Si": 24.05}, "method": "One cell of this glass, which learned potentials quenched from the melt and DFT then relaxed. One cell's values scatter about the glass's. Springs kept the hot anions from pairing. So fast a quench leaves more disorder than a real glass has, and the composition may really crystallise or unmix. VASP then calculated the cells in r²SCAN+rVV10 at one k-point, without spin. A cell counts as relaxed if no force is over 0.15 eV/Å. A learned potential proposes how the ions follow a strain or a field, and directions in which it slides are pinned. That can leave one cell's modulus a fifth too high. The moduli are Voigt's averages, an upper bound. Neighbours are counted within 1.32 times the cation's usual distance to its three nearest anions, and their means are over the cations. The mean bond length averages each kind of bond's median. The formation energy is from the elements' crystals and molecules, whose runs had their own cutoff and k-meshes, with no correction. The electrons' responses are plain r²SCAN's. The spectrum is of independent electrons on a finer mesh, with the empty bands raised by HSE06's shift. Tauc's line is fitted where α is 30,000 to 200,000 per cm, and no gap is given where it ends well below the cells' lowest transitions. The index is at 633 nm, from ε∞ in a finite field, with that spectrum's dispersion.", "check_against_measurements": {"summary": "Against measurements on dense films and bulk glasses of oxides and oxynitrides, this method's mean error, and its root-mean-square error in a change, were: density 1% low and 5% (45 cases); Young's modulus 18% low and 21% (29 cases); index 1% high and 3% (34 cases); dielectric constant κ 3% low and 37% (76 cases); Tauc gap 13% low and 23% (31 cases, and 1 with no value). Over amorphous materials of all sorts, they were 1% high and 2% for 50 bond lengths, and 1% high and 13% for 53 coordination numbers. No formation energy or thermal conductivity was compared.", "properties": {"density": {"bar": "met", "least_change_taken_as_resolved": "12%"}, "Young's modulus": {"bar": "missed, with an error in a change of 21% (23% among films), against a bar of 11% and 64% for predicting no change", "least_change_taken_as_resolved": "26%"}, "refractive index": {"bar": "missed, with an error in a change of 4.1% among films, against a bar of 3.5% and 19% for predicting no change", "least_change_taken_as_resolved": "7%"}, "dielectric constant κ": {"bar": "missed, with an error in a change of 37% (45% among films), against a bar of 15% and 90% for predicting no change", "least_change_taken_as_resolved": "57%"}, "Tauc gap": {"bar": "missed, with an error in a change of 23%, against a bar of 9% and 39% for predicting no change", "least_change_taken_as_resolved": "26%"}, "mean bond length": {"bar": "missed, with an error in a change of 2.7% among films, against a bar of 2% and 22% for predicting no change", "least_change_taken_as_resolved": "4%"}, "mean coordination number": {"bar": "missed, with an error in a change of 13% (15% among films), against a bar of 10% and 69% for predicting no change", "least_change_taken_as_resolved": "17%"}}}, "atoms_in_the_cell": {"Al": 17, "N": 29, "O": 32, "Si": 25}, "density_g_per_cm3": 2.972, "youngs_modulus_gpa": 175.44, "mean_coordination": 4.167, "mean_bond_length_angstrom": 1.76, "formation_energy_ev_per_atom": -2.083, "static_dielectric_constant": 8.342, "refractive_index": 1.825, "tauc_gap_ev": 4.783, "bulk_modulus_gpa": 110.399, "shear_modulus_gpa": 71.02, "electronic_dielectric_constant": 3.261, "hse06_gap_between_levels_at_gamma_ev": 4.933, "failures": [], "structure_from_the_learned_potential": {"cubic_cell_side_angstrom": 10.547, "positions_angstrom": {"Al": [[10.428, 3.654, 6.11], [7.107, 7.23, 9.425], [5.36, 2.092, 9.066], [4.431, 4.758, 7.968], [1.052, 4.433, 3.058], [4.464, 7.518, 8.854], [5.602, 8.064, 1.115], [0.795, 9.305, 5.882], [9.53, 0.249, 10.445], [10.096, 0.663, 3.385], [4.754, 0.542, 5.132], [1.639, 1.717, 4.842], [1.588, 6.258, 7.931], [4.814, 1.512, 1.527], [1.33, 5.871, 0.418], [0.707, 1.128, 7.891], [3.466, 0.303, 10.064]], "N": [[9.644, 3.756, 10.481], [6.334, 1.317, 5.263], [9.84, 8.975, 10.387], [8.373, 0.758, 3.865], [2.961, 1.625, 0.94], [2.037, 4.405, 1.325], [3.307, 3.735, 6.929], [3.991, 3.541, 9.475], [10.405, 1.207, 1.231], [1.479, 3.604, 4.649], [7.452, 9.389, 6.058], [1.307, 2.62, 8.849], [7.123, 3.307, 3.252], [4.636, 9.823, 6.461], [0.66, 6.228, 3.616], [0.943, 7.836, 8.589], [9.683, 0.864, 8.769], [8.264, 5.986, 3.529], [5.263, 0.814, 10.436], [7.072, 2.638, 8.533], [6.154, 4.958, 7.291], [7.926, 5.524, 9.184], [9.375, 3.588, 7.79], [3.656, 1.215, 8.315], [3.506, 9.087, 8.929], [2.085, 7.599, 0.509], [4.854, 3.335, 1.513], [5.956, 7.685, 7.734], [9.869, 3.728, 2.673]], "O": [[1.779, 10.303, 7.128], [5.66, 5.534, 2.765], [3.223, 1.112, 4.854], [9.974, 9.097, 7.053], [8.102, 6.679, 6.399], [1.771, 7.919, 5.608], [5.333, 6.889, 10.267], [5.686, 0.901, 2.856], [8.447, 8.061, 8.388], [7.865, 0.609, 0.243], [5.966, 6.73, 5.051], [8.633, 1.307, 6.526], [1.7, 10.274, 10.051], [1.802, 9.886, 2.087], [10.094, 6.202, 0.68], [2.9, 7.731, 3.2], [9.025, 3.95, 5.167], [7.97, 6.987, 0.56], [3.041, 5.78, 4.989], [1.048, 5.148, 6.644], [1.171, 1.597, 3.108], [0.965, 5.205, 9.263], [6.538, 10.381, 8.392], [3.397, 6.252, 8.183], [6.355, 7.955, 2.681], [9.606, 8.045, 4.966], [9.599, 8.146, 2.44], [6.612, 8.901, 10.449], [0.464, 10.516, 4.707], [0.651, 2.01, 6.347], [7.392, 4.524, 1.043], [4.153, 9.102, 1.302]], "Si": [[2.059, 6.945, 4.353], [8.669, 8.213, 6.358], [8.555, 5.251, 0.171], [6.488, 6.458, 6.565], [7.777, 0.452, 5.488], [1.942, 8.665, 9.701], [9.397, 7.742, 0.898], [3.352, 3.449, 0.701], [1.581, 0.904, 1.67], [9.988, 2.877, 1.281], [2.374, 4.495, 5.738], [6.641, 10.454, 10.055], [8.592, 1.931, 8.014], [6.124, 9.33, 7.16], [9.673, 7.014, 3.675], [9.948, 8.555, 8.71], [3.4, 10.204, 7.548], [2.715, 8.537, 1.819], [6.893, 1.669, 3.671], [0.066, 3.767, 9.063], [6.595, 6.618, 3.537], [2.89, 2.787, 8.296], [6.184, 4.173, 2.079], [8.549, 4.233, 3.676], [7.544, 4.272, 8.147]]}}, "structure_relaxed_by_dft": {"cubic_cell_side_angstrom": 10.511, "positions_angstrom": {"Al": [[10.393, 3.643, 6.084], [7.094, 7.213, 9.379], [5.34, 2.061, 9.023], [4.422, 4.728, 7.94], [1.039, 4.413, 3.05], [4.453, 7.485, 8.819], [5.613, 8.017, 1.105], [0.76, 9.285, 5.812], [9.485, 0.237, 10.432], [10.035, 0.716, 3.328], [4.751, 0.571, 5.03], [1.601, 1.701, 4.833], [1.583, 6.226, 7.915], [4.771, 1.49, 1.558], [1.323, 5.839, 0.427], [0.707, 1.102, 7.865], [3.464, 0.277, 10.022]], "N": [[9.613, 3.732, 10.446], [6.324, 1.359, 5.331], [9.801, 8.937, 10.358], [8.305, 0.793, 3.829], [2.945, 1.607, 0.923], [2.003, 4.36, 1.328], [3.291, 3.716, 6.908], [3.979, 3.523, 9.445], [10.358, 1.182, 1.257], [1.451, 3.59, 4.639], [7.427, 9.353, 6.016], [1.308, 2.583, 8.846], [7.057, 3.338, 3.262], [4.618, 9.787, 6.374], [0.671, 6.215, 3.599], [0.932, 7.808, 8.552], [9.651, 0.824, 8.753], [8.243, 5.987, 3.517], [5.249, 0.805, 10.428], [7.056, 2.61, 8.503], [6.143, 4.925, 7.262], [7.925, 5.512, 9.138], [9.341, 3.562, 7.771], [3.664, 1.198, 8.282], [3.499, 9.059, 8.871], [2.094, 7.556, 0.502], [4.822, 3.317, 1.522], [5.943, 7.66, 7.698], [9.818, 3.701, 2.682]], "O": [[1.762, 10.266, 7.09], [5.641, 5.581, 2.687], [3.188, 1.122, 4.91], [9.949, 9.098, 7.026], [8.088, 6.647, 6.37], [1.793, 7.943, 5.539], [5.321, 6.85, 10.228], [5.513, 0.941, 3.017], [8.426, 8.046, 8.332], [7.829, 0.599, 0.267], [5.943, 6.704, 5.021], [8.656, 1.269, 6.498], [1.7, 10.224, 10.039], [1.821, 9.83, 2.109], [10.06, 6.17, 0.702], [2.953, 7.661, 3.163], [8.973, 3.947, 5.171], [7.935, 6.957, 0.564], [3.042, 5.755, 4.98], [1.033, 5.134, 6.626], [1.198, 1.613, 3.083], [0.962, 5.177, 9.241], [6.491, 10.354, 8.352], [3.39, 6.22, 8.157], [6.376, 7.988, 2.675], [9.614, 8.03, 4.976], [9.568, 8.143, 2.446], [6.599, 8.852, 10.381], [0.421, 0.029, 4.677], [0.66, 2.022, 6.355], [7.37, 4.483, 1.028], [4.163, 9.067, 1.269]], "Si": [[2.079, 6.922, 4.325], [8.64, 8.192, 6.362], [8.532, 5.229, 0.167], [6.471, 6.426, 6.533], [7.754, 0.455, 5.463], [1.945, 8.62, 9.657], [9.363, 7.713, 0.909], [3.332, 3.425, 0.696], [1.583, 0.877, 1.665], [9.957, 2.866, 1.285], [2.362, 4.469, 5.719], [6.614, 10.413, 10.017], [8.569, 1.897, 7.983], [6.088, 9.308, 7.1], [9.657, 7.005, 3.671], [9.922, 8.565, 8.677], [3.395, 10.173, 7.469], [2.734, 8.489, 1.803], [6.83, 1.72, 3.732], [0.073, 3.736, 9.036], [6.583, 6.63, 3.511], [2.879, 2.763, 8.267], [6.143, 4.177, 2.057], [8.506, 4.235, 3.677], [7.539, 4.245, 8.115]]}}, "run_times": ["melt and quench on the learned potential PET-MAD-S 1.6 (with VASP's single points, to correct its pressure), 2 runs (101 to 103 atoms): 4,541 to 4,815 s each on 4 vCPUs (AMD EPYC).", "r²SCAN+rVV10 relaxation in VASP, 6 runs (98 to 103 atoms): 208 to 480 s each on 16 vCPUs (AMD EPYC, Intel Xeon).", "r²SCAN response to a field in VASP, 4 runs (98 to 103 atoms): 492 to 886 s each on 16 vCPUs (AMD EPYC, Intel Xeon).", "r²SCAN+rVV10 force constants in VASP, 4 runs (98 to 103 atoms): 321 to 739 s each on 16 vCPUs (AMD EPYC, Intel Xeon).", "r²SCAN+rVV10 elastic constants in VASP, 6 runs (98 to 103 atoms): 546 to 1,036 s each on 16 vCPUs (AMD EPYC, Intel Xeon).", "HSE06 levels in VASP, 4 runs (98 to 103 atoms): 85 to 160 s each on 16 vCPUs (AMD EPYC, Intel Xeon).", "r²SCAN optical spectrum in VASP, 4 runs (98 to 103 atoms): 363 to 975 s each on 16 vCPUs (AMD EPYC).", "melt and quench on the learned potential PET-MAD-S 1.6, 4 runs (98 to 103 atoms): 4,893 to 6,686 s each on 4 vCPUs (AMD EPYC, Intel Xeon)."]}